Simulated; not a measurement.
{"what": "One Ar atom of 75 eV hits bare Ru(0001), along the normal, as an ion from a plasma would", "aimed_at": "point 1 of an evenly scattered sequence", "series": "Other records change one of the energy, the projectile, the angle, the aim and the surface.", "method": "Born–Oppenheimer dynamics on r²SCAN forces from plane-wave PAW DFT in VASP, at a cutoff of 400 eV, with the PAW files Ru_sv_GW and Ar_GW, the Γ point, Gaussian smearing of 0.2 eV and no dipole correction. Our script moved the atoms by velocity Verlet, with a varying time step. The slab was relaxed in r²SCAN, to forces of 0.02 eV/Å, and starts at rest, with no thermal or zero-point motion. The Ar arrives as a neutral atom with 75 eV far from the surface, and stands for an ion that has been neutralised on its way in. The atoms at the slab's back are on weak springs, with friction and a mass of at least 16 daltons, so that they take up the shock as a deep solid would. Atoms over 5.3 Å to the side of the first contact have a weaker friction, which takes up what would have spread sideways, unless the projectile has touched them or they're off their sites. Spin-polarised states are tried as atoms come loose, but only for H and for those with two or more unpaired electrons when free, and not always for fast ones, which can be taken out from 1 Å beyond a bond's length. If a trial's state is lower, and the atom or group that gains the moment is loose, that gets the difference back as motion, having been pulled back by too high a state. Otherwise the difference is lost. Whatever comes clear of the slab is taken out of the cell, and its energy is corrected for the rest of its way by calculating it and the slab apart. The run ends 60 fs after the last atom had 1 eV or was on its way out, or at a limit of time or steps. It goes on for up to 510 fs after the hardest collision while a halogen, or a projectile heavier than He, is driven in and most of the energy is potential, since it may then rebound. If a bond has changed, an atom other than H is over 2 Å from its place, or the slab has gained or lost an atom, it's then relaxed with its back held, which is a sudden quench.", "surface": "The slab was cut from the bulk crystal, with 5 atomic layers. The lowest 2 are held at the bulk's places. For this impact it was repeated sideways, to 2.33 times the area. The cell is Ru₁₄₀, over 176 Å², and 8.4 Å thick. Here only 28 atoms count as its back, and the rest are free.", "known_errors": "This is one trajectory, and no yield or mean. The first collision changes smoothly with the aim and the energy, but what leaves and what damage stays can change wholly with a shift of a few tenths of an Å, as a real surface's vibrations would bring. The surface is undamaged, where one under a plasma is soon disordered. The electrons stay in their ground state, so an ion's neutralisation energy and any heating of the electrons are left out. Along the part of its path that lies no more than 1 Å outside the slab, Lindhard and Scharff's formula puts the projectile's loss to them at 2.5 eV (3% of its energy), which is only a rough guide for so slow an atom. The usual cells' sizes and frictions were tested with the learned potential NEP89 and a ZBL repulsion, on 780 impacts of Ar at 25 to 75 eV on 13 surfaces, against cells of about 800 to 1,500 atoms, which for the amorphous ones were wider but no deeper. The projectile's fate was the same in 97%, and the energy that it kept differed by a mean 0.4% of the impact's. Where either cell lost an atom off its top, both lost as many in about 70%. The counts of broken bonds differed by 28% of their mean. In r²SCAN this method passed our check against measured scattering and trapping of noble gases on Pt and W, which doesn't test damage or sputtering. For Xe of 4 to 14 eV on Pt(111), the 89 of 96 trajectories that left at the measured angles lost a mean 47% of their energy, against 53% measured at 800 K (Rettner, Barker and Bethune, Phys. Rev. Lett. 67, 2183 (1991), read off a later replot). Their mean error was 11% of the loss, and 34% of its larger changes, of which 94% had the right sign. That met the mark that we had set beforehand. Of He atoms of 8, 15 and 25 eV on W(100), in a narrower cell of 64 atoms with the c(2×2) reconstruction, 0 of 32, 4 of 32, 9 of 32 weren't reflected, which a thin slab and a short run overstate, against 1%, 6%, 20% measured (van Gorkum and Kornelsen, Radiat. Eff. 52, 25 (1980)). That met the mark that we had set beforehand.", "depths": "Depths count down from the host's top, which is the highest atom of its own elements in the slab at rest, outside any loose molecule, and are negative above that. Bonds are judged by distance.", "first_atoms_near_the_line_of_flight_in_r²SCAN": [{"atom": "Ru", "depth_Å": 0.0, "off_the_line_by_Å": 0.77, "bonded_to": "9 Ru", "its_shortest_bond_Å": 2.57, "Bader_charge_e": -0.06}, {"atom": "Ru", "depth_Å": 2.05, "off_the_line_by_Å": 1.3, "bonded_to": "12 Ru", "its_shortest_bond_Å": 2.57, "Bader_charge_e": 0.07}, {"atom": "Ru", "depth_Å": 2.05, "off_the_line_by_Å": 1.39, "bonded_to": "12 Ru", "its_shortest_bond_Å": 2.57, "Bader_charge_e": 0.07}, {"atom": "Ru", "depth_Å": 4.2, "off_the_line_by_Å": 0.77, "bonded_to": "12 Ru", "its_shortest_bond_Å": 2.65, "Bader_charge_e": -0.01}], "outcome_in_r²SCAN": "The Ar is reflected, and keeps 15.03 eV (20.0% of its energy). Nothing else leaves within 573 fs. Once relaxed, atoms of the slab that have moved by over 1 Å: 6 Ru (the deepest began 2.0 Å beneath the host's top), of which 4 took a like atom's place. The furthest move is 3.55 Å. Bonds between its remaining atoms that are broken: 32 Ru–Ru. New ones: 17 Ru–Ru (2.36 to 2.87 Å).", "the_trajectory_in_r²SCAN": {"fs": 573, "steps": 158, "the_projectile's_greatest_depth_Å": -0.41, "its_closest_approaches_Å": {"Ru": 1.31}, "what_came_clear": [{"what": "Ar", "through": "the top", "clear_after_fs": 93, "kinetic_energy_far_away_eV": 15.03, "degrees_from_the_normal": 26, "turned_by_degrees": 154, "cost_of_the_rest_of_its_way_when_taken_out_eV": 0.02}], "greatest_kinetic_energy_of_one_of_the_slab's_atoms_eV": {"Ru": {"in_the_trajectory": 26.07, "from_a_head-on_collision_of_two_free_atoms": 60.91}}, "where_the_energy_is_at_the_end_eV": {"the_motion_of_all_that_left": 15.03, "the_motion_of_all_that_stayed": 8.8, "potential_energy": 19.19, "taken_up_by_friction": 31.66, "lost_by_the_total's_error": 0.32}, "some_steps": {"columns": ["fs", "the projectile's depth, Å", "its kinetic energy, eV", "its nearest atom, Å", "the slab's kinetic energy, eV", "the potential energy, eV"], "rows": [[0.7, -4.02, 75.02, "Ru 4.09", 0.0, -0.03], [4.1, -3.37, 74.95, "Ru 3.46", 0.0, -0.02], [7.5, -2.72, 74.76, "Ru 2.83", 0.0, 0.16], [10.9, -2.07, 73.56, "Ru 2.21", 0.0, 1.34], [14.5, -1.42, 63.56, "Ru 1.63", 0.15, 11.1], [17.7, -0.93, 32.6, "Ru 1.31", 5.21, 37.42], [19.6, -0.75, 26.92, "Ru 1.35", 15.3, 32.72], [25.0, -0.5, 26.92, "Ru 1.60", 26.81, 21.11], [42.8, -0.8, 12.13, "Ru 2.06", 41.14, 21.49], [59.3, -1.85, 14.35, "Ru 2.29", 31.52, 29.0], [74.7, -3.02, 15.08, "Ru 3.27", 32.58, 27.07], [89.9, -4.18, 15.06, "Ru 4.38", 19.96, 38.95], [133.5, null, null, null, 15.13, 37.46], [555.3, null, null, null, 8.74, 20.03]]}}, "the_hardest_collision": {"about": "The step with the greatest force on the projectile, before anything had left. Its potential energy counts from the slab at rest and the projectile far away, and is a single point in each method on r²SCAN's structures. ", "fs": 17.7, "depth_Å": -0.93, "nearest_atom": "Ru", "distance_Å": 1.31, "r²SCAN_force_eV_per_Å": 137.5, "the_projectile's_kinetic_energy_eV": 32.6, "potential_energy_eV": {"r²SCAN": 37.42, "r²SCAN+rVV10": 37.21, "PBEsol": 36.36, "RPBE": 38.41}, "the_methods'_spread": "2.05 eV, which is 3% of the impact's energy"}, "afterwards": {"about": "The slab was relaxed in r²SCAN to forces of 0.05 eV/Å, which can leave a few tenths of an eV of strain. The lasting energy is that of this slab, and of each atom or group that was taken out, relaxed and at rest, over the untouched slab's and the free projectile's. The other methods' are single points on r²SCAN's structures. One k-point couples the damage to its periodic images, so each method's value includes -0.70 eV, by which a shifted 2×2 mesh changes r²SCAN's on the same structures.", "lasting_energy_eV (negative is downhill)": {"r²SCAN": 6.92, "r²SCAN+rVV10": 7.26, "PBEsol": 7.59, "RPBE": 6.2}, "methods_on_its_sign": "they agree", "starting_places_with_no_like_atom_within_1_Å": "2 Ru", "the_furthest_moves_of_over_1_Å": ["Ru from 1.57 4.00 0.00 to 0.02 6.69 1.72", "Ru from -0.77 -0.04 0.00 to 1.57 1.30 -0.02", "Ru from 1.57 1.30 0.00 to 1.57 3.95 0.00", "Ru from 1.57 -1.39 0.00 to 1.55 -4.01 -0.01", "Ru from -2.33 -0.04 -2.05 to -0.84 -0.10 -0.15", "Ru from 1.57 -4.09 0.00 to 2.36 -5.43 1.72"]}, "starting_structure": {"about": "36 atoms at and beneath the first contact, relaxed in r²SCAN. All places are in Cartesian Å, with x and y from the aim, and z from the host's top. The line of flight crosses x = y = 0 at z = 2.00.", "cell": [[9.343, -10.788, 0.0], [14.014, 2.697, 0.0], [0.0, 0.0, 22.4]], "atoms": ["Ru -0.77 -0.04 0.00", "Ru 1.57 1.30 0.00", "Ru 1.57 -1.39 0.00", "Ru -0.77 2.65 0.00", "Ru -0.77 -2.74 0.00", "Ru -3.10 1.30 0.00", "Ru -3.10 -1.39 0.00", "Ru 3.90 -0.04 0.00", "Ru 1.57 4.00 0.00", "Ru 1.57 -4.09 0.00", "Ru 3.90 2.65 0.00", "Ru 3.90 -2.74 0.00", "Ru -3.10 4.00 0.00", "Ru -3.10 -4.09 0.00", "Ru -0.77 5.35 0.00", "Ru 0.01 1.30 -2.05", "Ru 0.01 -1.39 -2.05", "Ru -2.33 -0.04 -2.05", "Ru 2.35 -0.04 -2.05", "Ru -2.33 2.65 -2.05", "Ru 2.35 2.65 -2.05", "Ru -2.33 -2.74 -2.05", "Ru 2.35 -2.74 -2.05", "Ru 0.01 4.00 -2.05", "Ru 0.01 -4.09 -2.05", "Ru -4.66 1.30 -2.05", "Ru 4.68 1.30 -2.05", "Ru -4.66 -1.39 -2.05", "Ru 4.68 -1.39 -2.05", "Ru -0.77 -0.04 -4.20", "Ru 1.57 1.30 -4.20", "Ru 1.57 -1.39 -4.20", "Ru -0.77 2.65 -4.20", "Ru -0.77 -2.74 -4.20", "Ru -3.10 1.30 -4.20", "Ru -3.10 -1.39 -4.20"]}, "run_times": ["a relaxation in VASP, with no result: 5,925 s on 32 vCPUs (AMD EPYC).", "r²SCAN relaxation in VASP (140 atoms): 9,055 s on 32 vCPUs (Intel Xeon).", "single points of a free atom or molecule in VASP, in several spin states (r²SCAN) (1 atoms): 32 s on 16 vCPUs (AMD EPYC).", "a leg of a r²SCAN trajectory in VASP, 6 runs (141 atoms): 9,288 to 12,647 s each on 32 vCPUs (AMD EPYC, Intel Xeon).", "single points in VASP (r²SCAN, r²SCAN+rVV10, PBEsol, RPBE), 3 runs (140 to 141 atoms): 2,309 to 3,207 s each on 32 vCPUs (AMD EPYC, Intel Xeon).", "single points of a free atom or molecule in VASP, in several spin states (r²SCAN, r²SCAN+rVV10, PBEsol, RPBE) (1 atoms): 54 s on 16 vCPUs (AMD EPYC).", "r²SCAN relaxation in VASP, after an impact (140 atoms): 4,230 s on 32 vCPUs (Intel Xeon).", "single point in VASP (r²SCAN), 2 runs (140 atoms): 3,890 to 4,396 s each on 32 vCPUs (AMD EPYC, Intel Xeon).", "r²SCAN single point in VASP, with Bader's charges by critic2 (140 atoms): 2,023 s on 32 vCPUs (AMD EPYC)."]}